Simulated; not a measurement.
{"formula": "Ba2EuB6O12", "space_group": "R-3", "property": "band gap", "method": {"name": "HSE06, without phonons or spin–orbit coupling", "program": "our DFT code", "known_error": "In our tests on three rock-salt chalcogenides of divalent europium, HSE06's gap was 1 to 1.5 eV narrower than the measured one, and we have no test on its other compounds."}, "notes": ["The least direct gap is taken within one spin.", "With divalent europium this gap depends on the code: VASP's is usually about 0.3 eV narrower than our DFT code's.", "HSE06 with spin–orbit coupling isn't set up here for magnets.", "Coordinates of k are in the reciprocal axes of the conventional cell.", "The remaining notes are on the crystal's structure and ground state.", "r²SCAN can make the volume of a compound of divalent Eu 5% too small.", "r²SCAN puts europium's filled 4f states too high, so the real gap may be much wider than r²SCAN's.", "r²SCAN can choose the wrong magnetic order, or give one to a crystal that really has none."], "caution": "The crystal's structure or ground state is in some doubt; see the notes after the results.", "structure": {"cell": {"a": 7.213, "c": 18.465}, "sites": [["Ba", "6c", 0, 0, 0.2046], ["Eu", "3a", 0, 0, 0], ["B", "18f", 0.0407, 0.2147, 0.5806], ["O", "18f", -0.0048, 0.7404, 0.0907], ["O", "18f", 0.0391, 0.2079, 0.4173]], "relaxed_in": "r²SCAN", "starting_structure": "a guess, made by putting other elements into another crystal's structure, and relaxing or resizing it with learned potentials"}, "values": {"band_gap_eV": 2.19, "gap_type": "indirect, but nearly direct", "valence_top_at": "zone-boundary point k = (0.5, 0, 0.5)", "conduction_bottom_at": "Γ", "least_direct_gap_eV": 2.21, "least_direct_gap_at": "Γ", "band_gap_with_spin_orbit_eV": null}, "ground_state": {"method": "r²SCAN", "program": "our DFT code", "energy_above_hull_meV_per_atom": 4, "band_gap_eV": 0.2, "magnetic_order": "ferromagnetic", "kind_of_order_is_decided_in_this_method": false}, "notes_on_the_results": {"notes": ["Both edges belong to the majority spin.", "The remaining notes are on the crystal's structure and ground state.", "The magnetic order is undecided, since the lowest states are too close to rank with confidence. The spins lie 7.2 Å or more apart and hardly couple, so they would be paramagnetic at all but the lowest temperatures."]}, "run_times": {"this_property": ["Our DFT code, HSE06 single point with band energies (21 atoms, 3×3×3 k-mesh, bands at 3 k-points, spin-polarised): 42 s on 16 vCPUs (Intel Xeon)."]}}